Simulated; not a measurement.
{"material": "AlN with Zr on 6.25% of the cation sites and compensating vacancies on 2.08% of the cation sites, as a (0001) film at -1% biaxial strain", "wanted": "its permittivity, stiffness and piezoelectric constants", "series": ["AlN with 3 X on cation sites and 1 cation vacancy, in a cell of 48 formula units, as a film at -1% strain: the element X changes", "AlN with 3 Zr on cation sites and 1 cation vacancy, in a cell of 48 formula units, as a film: the strain changes"], "method": "Plane-wave PAW DFT in our DFT code, at 0 K, in a neutral periodic cell of 48 formula units, Al44Zr3N48, with a smooth cutoff centred at 570 eV (510 in HSE06). Structures were searched with the learned potential PET-MAD, and relaxed on the forces of r²SCAN+rVV10. The cations are in one fixed quasi-random arrangement. Vacancies and guest anions are on the lowest sites that a search of the stress-free phase found. The film is a bulk cell with no surfaces, whose plane is held at this strain from the same composition's stress-free wurtzite phase (positive is tensile). Its height is free. Values in r²SCAN, PBEsol and LDA are each relaxed again in that functional, on its own lattice. Gaps are between the last filled and the first empty level on four k-points that include Γ, after a search for lower electronic states, and HSE06's are on the r²SCAN+rVV10 structures. Optical permittivities and Born charges are by perturbation theory, on k-points that our DFT code refines. The ions' harmonic response, the stiffness and the Berry phases are by finite differences on the k-point (¼, ¼, ¼).", "definitions": "Permittivities are relative and at fixed strain, stiffnesses are at fixed field, and piezoelectric constants are the proper ones. All are those of one domain, with no part from moving walls, hopping defects or a change of phase. Axis 3 is c, from a cation to the anion that it bonds along c, and the tensors are averaged about it. d33f = e33/C33 and e31f = e31 − e33·C13/C33 are a clamped film's, kt² = e33²/(e33² + ε₀·ε33·C33), and the sound speed is the longitudinal one at open circuit. Stiffnesses are the slopes of the stress in the strained state, and C13 is that of σ3. The effective polar frequency is that at which one vibration with all the Born charges' strength would give the ions' part of the permittivity. The shifts are means along axis 3, for a field or a strain along it, and linearity is tested only there. Coordinations are Hoppe's effective ones.", "known_errors": ["Mean errors of r²SCAN+rVV10 against measurements at room temperature, with marks that were set beforehand: undoped wurtzites' stiffness, 5% on 15 values (mark 10%); undoped wurtzites' piezoelectric constants, 17% on 6 values (mark 20%); undoped wurtzites' static permittivity, 8% on 5 values (mark 15%); AlScN's stiffness, 5% on 14 values (mark 10%) and 8% on 6 changes with doping (mark 50%); AlScN's piezoelectric constants e, 10% on 11 values (mark 20%) and 22% on 2 changes with doping (mark 50%); AlScN's piezoelectric constants d, 13% on 7 values (mark 30%); d33 in wurtzite alloys other than AlScN, 57% on 4 values (mark 30%), which misses; their gain in d33, 37% on 6 changes with doping (mark 50%); AlN alloys' coupling, 36% on 7 values (mark 30%) and 65% on 2 changes with doping (mark 50%), which misses; AlN alloys' sound speed, 6% on 5 values (mark 7%) and 20% on 3 changes with doping (mark 50%); AlN alloys' static permittivity, 19% on 8 values (mark 20%); wurtzites' optical permittivity, 12% on 11 values (mark 10%) and 37% on 5 changes with doping (mark 50%), which misses.", "For AlN and its alloys alone, the sizes were off by these amounts: static permittivity −35 to +15% (9 values); constants e −13 to +24% (14 values); constants d −22 to +28% (9 values); coupling −4 to +94% (7 values); stiffness −16 to +14% (19 values); optical permittivity −6 to −3% (3 values).", "Most alloys' measured values are films' or resonators', and laboratories differ by up to about half, so that error may not all be the method's. Strained films, GaN's piezoelectric constants and hosts other than AlN, GaN and ZnO weren't checked against measurements.", "Against denser k-meshes, in three alloys, the semilocal permittivities, stiffnesses and e33 moved by 0.2% at most, and the shears' e by under 2%.", "In 8 polar cells VASP, along our DFT code's patterns of shifts, differed on average by 12.6% in the ions' part of ε33, 1.2% in e33 and 0.3% in C33.", "In 12 nitride alloys, the standard deviation between two or three quasi-random arrangements was 0 to 8% in e33, 1 to 12% in d33f and 0 to 5% in ε33."], "phases": {"wurtzite": {"static_permittivity_33": {"r²SCAN+rVV10": 11.61, "r²SCAN": 11.65, "PBEsol": 12.53, "LDA": 12.19}, "static_permittivity_11": {"r²SCAN+rVV10": 8.22, "r²SCAN": 8.23, "PBEsol": 8.75, "LDA": 8.57}, "optical_permittivity_33": {"r²SCAN+rVV10": 4.66, "r²SCAN": 4.64, "PBEsol": 5.09, "LDA": 5.0}, "optical_permittivity_11": {"r²SCAN+rVV10": 4.43, "r²SCAN": 4.41, "PBEsol": 4.82, "LDA": 4.73}, "e33_C_per_m2": {"r²SCAN+rVV10": 2.0, "r²SCAN": 1.99, "PBEsol": 2.12, "LDA": 2.13}, "e31_C_per_m2": {"r²SCAN+rVV10": -0.69, "r²SCAN": -0.67, "PBEsol": -0.71, "LDA": -0.74}, "e15_C_per_m2": {"r²SCAN+rVV10": -0.36, "r²SCAN": -0.34, "PBEsol": -0.38, "LDA": -0.4}, "d33f_pm_per_V": {"r²SCAN+rVV10": 5.88, "r²SCAN": 5.9, "PBEsol": 6.82, "LDA": 6.5}, "e31f_C_per_m2": {"r²SCAN+rVV10": -1.36, "r²SCAN": -1.33, "PBEsol": -1.48, "LDA": -1.52}, "thickness_coupling_kt2_percent": {"r²SCAN+rVV10": 10.3, "r²SCAN": 10.2, "PBEsol": 11.5, "LDA": 11.4}, "C33_GPa": {"r²SCAN+rVV10": 341, "r²SCAN": 338, "PBEsol": 311, "LDA": 328}, "C11_GPa": {"r²SCAN+rVV10": 385, "r²SCAN": 384, "PBEsol": 356, "LDA": 373}, "C12_GPa": {"r²SCAN+rVV10": 157, "r²SCAN": 154, "PBEsol": 151, "LDA": 160}, "C13_GPa": {"r²SCAN+rVV10": 114, "r²SCAN": 112, "PBEsol": 112, "LDA": 119}, "C44_GPa": {"r²SCAN+rVV10": 109, "r²SCAN": 110, "PBEsol": 99, "LDA": 103}, "sound_speed_along_c_km_per_s": {"r²SCAN+rVV10": 10.39, "r²SCAN": 10.37, "PBEsol": 10.04, "LDA": 10.18}, "gap_eV": {"r²SCAN+rVV10": 2.85, "r²SCAN": 2.86, "PBEsol": 2.41, "LDA": 2.39, "HSE06": 3.7}, "lattice_constants_A": {"r²SCAN+rVV10": [3.117, 4.991], "r²SCAN": [3.121, 4.999], "PBEsol": [3.126, 4.997], "LDA": [3.102, 4.956]}, "what_explains_them_in_r²SCAN+rVV10": {"c_over_a": 1.601, "mean_u": 0.3843, "least_and_most_buckling_of_a_column_A": [0.39, 0.64], "volume_per_cation_site_A3": 21.0, "density_g_per_cm3": 3.514, "by_element": {"Al": {"coordination": 4.0, "bond_A": 1.883, "bader_charge_e": 2.5, "born_charge_11_33_e": [2.56, 2.72], "shift_against_N_pm_per_MV_per_cm": 0.24, "shift_against_N_pm_per_percent_of_strain": 0.95}, "Zr": {"coordination": 3.9, "bond_A": 2.044, "bader_charge_e": 2.3, "born_charge_11_33_e": [3.74, 4.21], "shift_against_N_pm_per_MV_per_cm": 0.81, "shift_against_N_pm_per_percent_of_strain": 3.33}, "N": {"coordination": 3.9, "bond_A": 1.889, "bader_charge_e": -2.44, "born_charge_11_33_e": [-2.58, -2.75]}}, "mean_stress_in_the_plane_GPa": -4.5, "vacancies'_and_guest_anions'_sites": [{"what": "cation vacancy", "bonded_sites": ["N", "N", "N", "N"], "nearest_dopant_A": 3.1}], "effective_polar_frequency_11_33_per_cm": [666, 523], "ions'_part_of_the_permittivity_33": {"linear": 6.95, "between fields of ±1 MV/cm": 6.94}, "with_the_ions_clamped": {"e33_C_per_m2": -0.48, "C33_GPa": 463}, "ions'_part_of_e33_C_per_m2": {"linear": 2.48, "between strains of ±0.5%": 2.49}}}}, "changes": {"from": "AlN with Zr on 6.25% of the cation sites and compensating vacancies on 2.08% of the cation sites, as a (0001) film at 0% biaxial strain", "the wurtzite phase's static permittivity along c": {"r²SCAN+rVV10": -0.06, "r²SCAN": -0.06, "PBEsol": -0.05, "LDA": -0.06, "methods_agree_on_the_sign": "too close to tell"}, "the wurtzite phase's e33, in C/m²": {"r²SCAN+rVV10": -0.09, "r²SCAN": -0.07, "PBEsol": -0.08, "LDA": -0.11, "methods_agree_on_the_sign": "yes"}, "the wurtzite phase's d33 with its plane clamped, in pm/V": {"r²SCAN+rVV10": -0.65, "r²SCAN": -0.57, "PBEsol": -0.76, "LDA": -0.87, "methods_agree_on_the_sign": "yes"}, "the wurtzite phase's thickness coupling kt², in %": {"r²SCAN+rVV10": -1.4, "r²SCAN": -1.2, "PBEsol": -1.5, "LDA": -1.8, "methods_agree_on_the_sign": "yes"}, "the wurtzite phase's C33, in GPa": {"r²SCAN+rVV10": 22, "r²SCAN": 20, "PBEsol": 21, "LDA": 23, "methods_agree_on_the_sign": "yes"}}, "r²SCAN+rVV10_structure_of_the_wurtzite_phase": {"cell_A": [[9.352, 0.0, 0.0], [0.0, 10.799, 0.0], [0.0, 0.0, 9.982]], "fractional_positions": {"Al": "0.0007 0.0034 0.0014; 0.1637 0.2541 0.0004; 0.0014 0.1666 0.2506; 0.1640 0.4183 0.2496; 0.9954 0.0004 0.5016; 0.1630 0.2566 0.5028; 0.9992 0.1690 0.7529; 0.1624 0.4195 0.7562; 0.9930 0.4993 0.9991; 0.1655 0.7474 0.0007; 0.0038 0.6649 0.2513; 0.1612 0.9128 0.2447; 0.9989 0.4990 0.5014; 0.1622 0.7451 0.5018; 0.0001 0.6660 0.7494; 0.1618 0.9157 0.7571; 0.3305 0.0011 0.0043; 0.5004 0.2496 0.0045; 0.3293 0.1705 0.2456; 0.4958 0.4097 0.2546; 0.5034 0.2501 0.4989; 0.3303 0.1658 0.7592; 0.3324 0.5007 0.0045; 0.4936 0.7548 0.9929; 0.3285 0.6667 0.2522; 0.5015 0.9170 0.2454; 0.3296 0.5020 0.4984; 0.5064 0.7438 0.5020; 0.3297 0.6710 0.7504; 0.5030 0.9154 0.7552; 0.6682 0.0004 0.9997; 0.8334 0.2534 0.9988; 0.6681 0.1652 0.2491; 0.8372 0.4080 0.2501; 0.6725 0.9989 0.5008; 0.8341 0.2486 0.5015; 0.6701 0.1617 0.7528; 0.8397 0.4178 0.7551; 0.8412 0.7568 0.9931; 0.8371 0.9194 0.2501; 0.6740 0.5019 0.4896; 0.8325 0.7493 0.5008; 0.6735 0.6699 0.7647; 0.8359 0.9179 0.7505", "Zr": "0.3319 0.9993 0.4946; 0.5054 0.4185 0.7506; 0.6679 0.6567 0.2092", "N": "0.0015 0.0024 0.1910; 0.1643 0.2526 0.1910; 0.0024 0.1657 0.4423; 0.1651 0.4191 0.4397; 0.0017 0.0022 0.6910; 0.1680 0.2519 0.6935; 0.0021 0.1658 0.9413; 0.1658 0.4205 0.9450; 0.9977 0.5005 0.1917; 0.1662 0.7476 0.1905; 0.9980 0.6645 0.4414; 0.1522 0.9086 0.4355; 0.0027 0.5015 0.6891; 0.1649 0.7535 0.6906; 0.0018 0.6672 0.9380; 0.1658 0.9154 0.9464; 0.3303 0.0007 0.2004; 0.4987 0.2447 0.1945; 0.3309 0.1802 0.4365; 0.4986 0.4169 0.4519; 0.3311 0.9978 0.7013; 0.4995 0.2335 0.6876; 0.3300 0.1654 0.9475; 0.4810 0.4076 0.9445; 0.3332 0.5005 0.1966; 0.4807 0.7565 0.1837; 0.3334 0.6694 0.4424; 0.5131 0.9094 0.4365; 0.3207 0.5079 0.6872; 0.5017 0.7493 0.6941; 0.3310 0.6669 0.9390; 0.4967 0.9226 0.9432; 0.6681 0.9978 0.1901; 0.8355 0.2437 0.1909; 0.6671 0.1643 0.4402; 0.8389 0.4116 0.4419; 0.6676 0.9969 0.6906; 0.8317 0.2484 0.6900; 0.6658 0.1660 0.9420; 0.8483 0.4080 0.9348; 0.6658 0.4780 0.2176; 0.8536 0.7586 0.1845; 0.6697 0.6684 0.4352; 0.8345 0.9163 0.4405; 0.6852 0.5114 0.6841; 0.8359 0.7530 0.6922; 0.6676 0.6869 0.9536; 0.8370 0.9232 0.9389"}}, "run_times": ["one phase's search with PET-MAD, and its r²SCAN+rVV10 relaxations in our DFT code, 2 runs (95 atoms): 582 to 1,042 s each on 4 vCPUs (AMD EPYC).", "one phase's r²SCAN+rVV10 relaxations in our DFT code as a clamped film, with starts and steps from PET-MAD (95 atoms): 170 s on 8 vCPUs (Intel Xeon).", "r²SCAN+rVV10 relaxations and responses to fields and strains, for 1 phase, in our DFT code (95 atoms): 2,246 s on 16 vCPUs (Intel Xeon).", "the phases relaxed again in r²SCAN, in our DFT code, with steps from PET-MAD (95 atoms): 166 s on 8 vCPUs (Intel Xeon).", "r²SCAN relaxations and responses to fields and strains, for 1 phase, in our DFT code (95 atoms): 315 s on 16 vCPUs (AMD EPYC).", "the phases relaxed again in PBEsol, in our DFT code, with steps from PET-MAD (95 atoms): 135 s on 8 vCPUs (Intel Xeon).", "PBEsol relaxations and responses to fields and strains, for 1 phase, in our DFT code (95 atoms): 315 s on 16 vCPUs (Intel Xeon).", "the phases relaxed again in LDA, in our DFT code, with steps from PET-MAD (95 atoms): 97 s on 8 vCPUs (Intel Xeon).", "LDA relaxations and responses to fields and strains, for 1 phase, in our DFT code (95 atoms): 373 s on 16 vCPUs (AMD EPYC).", "HSE06 single points in our DFT code, with a search for lower electronic states (95 atoms): 314 s on 16 vCPUs (Intel Xeon)."]}